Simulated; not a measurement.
{"formula": "BaAuCmSe3", "space_group": "Cmcm", "property": "electric field gradients and quadrupole couplings", "method": {"name": "r²SCAN+rVV10", "program": "dft", "known_error": "These runs use the DFT code's usual PAW data, as the ground state did."}, "notes": ["The gradients are for atoms at rest. Vzz is the tensor's principal value of largest size. A coupling is the size of eQVzz/h, for the isotope's tabulated quadrupole moment Q (Stone, IAEA, INDC(NDS)-0833, 2021). A site's number counts its element's sites in the structure's order.", "Spin–orbit coupling is left out, which can move the gradients at and beside Au and Cm. In our tests it moved some heavy elements' by next to nothing, and Bi's in Bi₂Se₃ by over half.", "The gradients are those of the magnetic state, whose order, uneven filling of the orbitals or slight distortion can give a site a gradient or an asymmetry that the structure's symmetry forbids. Where it makes a site's atoms differ, the largest is given. An NQR line leaves out the hyperfine field of that order, which would split it.", "The remaining notes are on the crystal's structure and ground state.", "Nearly all the compounds of Cm from which the hull is built are copies of like elements' compounds, so a missing competing phase is likelier than usual.", "The gap in r²SCAN+rVV10 is typically 20 to 30% too narrow, by our tests.", "r²SCAN+rVV10 can choose the wrong magnetic order, or give one to a crystal that really has none."], "caution": "Some of these results are doubtful; see the notes after them.", "values": {"sites": {"Ba": {"Vzz_1e21_V_per_m2": 1.34, "asymmetry": 0.58, "isotope": "137Ba", "quadrupole_coupling_size_MHz": 7.63, "highest_NQR_line_MHz": 4.02}, "Au": {"Vzz_1e21_V_per_m2": -8.85, "asymmetry": 0.86, "Vzz_axis": "along c", "isotope": "197Au", "quadrupole_coupling_size_MHz": 117, "highest_NQR_line_MHz": 65.3}, "Cm": {"Vzz_1e21_V_per_m2": null}, "Se1": {"Vzz_1e21_V_per_m2": -14.0, "asymmetry": 0.59}, "Se2": {"Vzz_1e21_V_per_m2": 19.5, "asymmetry": 0.08}}}, "structure": {"cell": {"a": 4.255, "b": 14.132, "c": 10.777}, "sites": [["Ba", "4c", 0, 0.2486, 0.25], ["Au", "4c", 0, 0.5353, 0.25], ["Cm", "4a", 0, 0, 0], ["Se", "4c", 0, 0.9203, 0.25], ["Se", "8f", 0, 0.3597, 0.5525]], "relaxed_in": "r²SCAN+rVV10", "starting_structure": "a guess, made by putting other elements into another crystal's structure, with its cell estimated from like compounds, by learned potentials and a fit to DFT's volumes"}, "ground_state": {"method": "r²SCAN+rVV10", "program": "dft", "energy_above_hull_meV_per_atom": 0, "magnetic_order": "antiferromagnetic"}, "notes_on_the_results": {"notes": ["In 10²¹ V/m², Vzz comes out as +11.2 (asymmetry 0.40) at Cm. That isn't given as a value, since the f shell may be partly filled, and this calculation can't be relied on for which of its orbitals are filled.", "By Löwdin's projections in the DFT code, Au's d orbitals hold 9.72 electrons, and dxy + dx²−y² − (dxz + dyz)/2 − dz² is +0.02, with z along the axis of Vzz. These counts move charge from anions to cations, so they compare only between sites with like neighbours, and to about 0.03 electron. A positive imbalance makes Vzz more positive, but uneven p orbitals, which aren't counted, often outweigh it.", "The gradient at Au is less sure than the known error says. Those of linear gold(I) were 11 to 38% too small, and those of square-planar gold(III) up to 1.9 mm/s off, most of all where the measured one is near zero.", "Where the asymmetry is near 1, Vzz's sign and axis say little."]}, "run_times": {"this_property": ["r²SCAN+rVV10 single point with electric field gradients (24 atoms, 72 k-points, spin-polarised): 4.5 min on 16 vCPUs (Intel Xeon).", "r²SCAN+rVV10 single point (24 atoms, 72 k-points, spin-polarised): 2.8 min on 16 vCPUs (Intel Xeon).", "Together these used 2.0 vCPU-hours."]}}